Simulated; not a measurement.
{"formula": "GaP", "space_group": "P6_3mc", "property": "Seebeck coefficient against doping and temperature", "of": {"carriers": "electrons"}, "method": {"name": "Boltzmann equation at a constant relaxation time, on HSE06's bands with spin–orbit coupling, as our own script fitted them to its levels and r²SCAN's", "program": "The DFT code and BoltzTraP2 26.3.1"}, "notes": ["BoltzTraP2 interpolated the bands from 372 k-points that symmetry leaves distinct, and misses further points near the edges by about 1 meV.", "Each mass is that of one parabolic band with as many electrons and the same conductivity or Seebeck coefficient.", "The values without an axis are for grains of all orientations side by side.", "While one sign of carrier conducts, the coefficient depends on how the relaxation time changes with energy, and not on its length. The second set of values has scattering in proportion to the density of states, which in doped crystals missed measurements by more, nearly always falling short, and sometimes had the wrong sign.", "The highest power factor is sought among the dopings of 10¹⁷ to 10²¹ per cm³ that give the coefficient the carriers' own sign, and leave the Fermi level within 0.5 eV of the gap.", "Doping only moves the Fermi level in the static crystal's bands, which is crude at 10²¹ per cm³. Phonon drag and polarons are left out, and whether the crystal can be so doped or so heated isn't calculated.", "The remaining notes are on the crystal's structure and ground state.", "The gap in r²SCAN is typically 20 to 30% too narrow, by our tests."], "caution": "Some of these results are doubtful; see the notes after them.", "structure": {"cell": {"a": 3.844, "c": 6.334}, "sites": [["Ga", "2b", "1/3", "2/3", 0], ["P", "2b", "1/3", "2/3", 0.3739]], "relaxed_in": "r²SCAN", "starting_structure": "a calculated one from the Open Quantum Materials Database"}, "values": {"net_doping_per_cm3": [1e+18, 1e+19, 1e+20, 1e+21], "seebeck_coefficient_microvolt_per_K": {"300 K": [-605, -409, -225, -72], "600 K": [-699, -501, -305, -122], "900 K": [-744, -546, -348, -158]}, "seebeck_coefficient_with_scattering_by_density_of_states_microvolt_per_K": {"300 K": [-411, -224, -109, -58], "600 K": [-596, -400, -224, -102], "900 K": [-681, -484, -294, -133]}, "seebeck_coefficient_by_axis_microvolt_per_K": {"a": {"300 K": [-603, -409, -228, -77], "600 K": [-704, -506, -311, -128], "900 K": [-750, -552, -354, -163]}, "c": {"300 K": [-608, -410, -216, -56], "600 K": [-682, -483, -286, -104], "900 K": [-725, -526, -329, -141]}}, "conductivity_over_relaxation_time_1e18_per_ohm_m_s": {"300 K": [0.096, 0.95, 9.2, 84], "600 K": [0.087, 0.87, 8.6, 81], "900 K": [0.083, 0.83, 8.2, 79]}, "conductivity_over_relaxation_time_by_axis_1e18_per_ohm_m_s": {"a": {"300 K": [0.1, 1.0, 9.9, 97], "600 K": [0.098, 0.98, 9.7, 95], "900 K": [0.095, 0.95, 9.5, 94]}, "c": {"300 K": [0.078, 0.78, 7.7, 59], "600 K": [0.066, 0.66, 6.4, 53], "900 K": [0.057, 0.57, 5.6, 49]}}, "fermi_level_above_the_conduction_band_bottom_eV": {"300 K": [-0.09, -0.02, 0.04, 0.17], "600 K": [-0.26, -0.14, -0.02, 0.15], "900 K": [-0.46, -0.28, -0.09, 0.13]}, "conductivity_mass_in_electron_masses": {"300 K": [0.29, 0.3, 0.31, 0.34], "600 K": [0.32, 0.32, 0.33, 0.35], "900 K": [0.34, 0.34, 0.34, 0.36]}, "seebeck_mass_in_electron_masses": {"300 K": [2.4, 2.4, 2.6, 2.5], "600 K": [2.5, 2.5, 2.5, 2.3], "900 K": [2.3, 2.3, 2.3, 2.2]}, "highest_power_factor_over_relaxation_time_1e10_W_per_m_K2_s": {"300 K": 56, "600 K": 130, "900 K": 200}, "doping_at_that_power_factor_per_cm3": {"300 K": 3e+20, "600 K": 6e+20, "900 K": 9e+20}, "seebeck_coefficient_at_that_power_factor_microvolt_per_K": {"300 K": -139, "600 K": -159, "900 K": -164}, "gap_of_these_bands_eV": 2.14}, "ground_state": {"method": "r²SCAN", "program": "dft", "energy_above_hull_meV_per_atom": 10, "magnetic_order": "none"}, "notes_on_the_results": {"notes": ["The bands are r²SCAN's, corrected by a fit to HSE06's own levels at 58 k-points. Near the edges the fit misses a point that is left out of it by about 2 meV, on average.", "The bands have a gap of 2.14 eV, against a gap of 1.70 eV in r²SCAN with spin–orbit coupling.", "Within 0.3 eV of their bottom, the conduction bands have minima at Γ (one valley), at a point near k = (0.43, 0, 0.35) (12 valleys, with one spin, 0.04 eV higher), at a point near k = (0.43, 0, 0.35) (6 valleys, with one spin, 0.04 eV higher), at M (3 valleys, 0.04 eV higher) and further off at other points. Here k is in the reciprocal axes of the conventional cell. Valleys with a barrier of under 15 meV between them count as one. Where the coupling parts the spins, a valley that is named for a point may lie beside it.", "The remaining notes are on the crystal's structure and ground state.", "The crystal lies 10 meV per atom above another structure of this formula, a measured one (COD 9008846) in space group F-43m."], "on_the_method": {"known_error": "In our only tests with gaps over 1 eV in r²SCAN, on three oxides and TiCoSb, whose gaps reach 2.2 eV, it fell short of all 14 measured coefficients, typically by a third."}}, "run_times": {"this_property": ["r²SCAN+SOC single point with band energies, 2 runs (4 atoms, 144 k-points): 9 s (bands at 10 k-points) and 45 s (bands at 56 k-points) on 4 vCPUs.", "r²SCAN+SOC single point with band energies, 2 runs (4 atoms, 144 k-points): 11 s (bands at 130 k-points) and 11 s (bands at 241 k-points) on 16 vCPUs (AMD EPYC).", "Gaussian-process model of a hybrid's correction to the bands, 3 runs: 2 to 3 s each on 4 vCPUs (AMD EPYC), summing to 7 s.", "HSE06+SOC single point with band energies, 2 runs (4 atoms, 75 k-points, light settings): 44 s (bands at 28 k-points) and 50 s (bands at 20 k-points) on 16 vCPUs.", "BoltzTraP2, band interpolation and Boltzmann transport (4 atoms, 12 bands, 372 irreducible k-points): 9 s on 4 vCPUs (AMD EPYC).", "BoltzTraP2, band interpolation and search for valleys (4 atoms, 12 bands, 372 irreducible k-points): 8 s on 4 vCPUs (AMD EPYC).", "Together these used 36 vCPU-minutes."]}}